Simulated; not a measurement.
{"defect": "Al in place of Si", "place": "0.6 Å into the 4H-SiC from interface 1, the Si face, (0001), of 4H-SiC under SiO₂", "stack": "SiO₂ on the polar faces of 4H-SiC", "series": ["Al on the Si site of 4H-SiC in a stack of SiO₂ on the polar faces of 4H-SiC, by its depth at interface 1, the Si face, (0001), of 4H-SiC under SiO₂"], "model": "The clean cell has 282 atoms and is 11.1 × 11.1 Å in the plane. It repeats 15 Å of 4H-SiC and 11 Å of amorphous SiO₂, with no vacuum. In the plane the 4H-SiC has r²SCAN's lattice constant (a = 3.078 Å). The film is one small, fully bonded network of about 2.2 g/cm³, which stands in for the glass. Interface 1 has 11 Si–O bonds to the film, with one C adatom on three Si. Interface 2 has eight C–Si and three C–O bonds to the film. The cell is one of 48 networks that were annealed by switching bonds under a model of springs, with eight H atoms on chosen sorts of site. The learned potential PET-MAD relaxed the lowest, and r²SCAN chose among eight for a low energy, a clean gap, a small field in the channel and a usual density. The cell was aged until 47 anneals and pushes with PET-MAD proposed nothing that r²SCAN put 0.01 eV lower. r²SCAN then relaxed its atoms and its period. A real interface has many local structures, and this is only one.", "method": "Plane-wave PAW DFT in our DFT code, with waves that fade out about a cutoff of 510 eV and end at 561, the one k-point (¼, ¼, ¼) and 0.01 eV of Gaussian smearing. The meta-GGA r²SCAN and the screened hybrid HSE06 each relaxed all the atoms, at a fixed lattice. The learned potential PET-MAD, which knows no charge, relaxed 54 starts near this site and proposed 12 forms. Rough neutral single points, and then the relaxed states' orbitals, suggested which charges could be stable with the Fermi level between about -1.6 and 4.7 eV on HSE06's scale below. No charge past ±4 was tried, nor past ±2 in a cell that differs from the clean one only by an O atom or an added H. r²SCAN relaxed the likeliest forms, and some that were built by rule, with the charge +1, 0 or −1. In each charge that it held, it also relaxed any new form among the lowest two that another learned potential found from those forms and 32 or more distortions. That search had two rounds, whose starts and forms are counted together, repeats included. The second had more and other distortions, and handed up to twice as many forms to r²SCAN. HSE06 relaxed the lowest of them and further starts, with the charge +1, 0 or −1. Each charge's lowest state was then solved again, in every functional, with a free spin and a search for lower electronic states. A charge counts only if it stays at the defect. Its periodic images are removed by this study's own solution of Komsa and Pasquarello's model, with a Gaussian charge and a fitted dipole between layers of calculated permittivity, lined up at the far atoms. As a check, HSE06 relaxed each state again in a cell of twice the area, without that search. A layer's band edges are calculated apart, in the same functional on a k-mesh, and lined up by the potential at its inner atoms. They are the bulk material's, and lack a thin layer's confinement, though a monolayer's are those of the lone sheet. A crystal's have r²SCAN's shift from spin–orbit coupling, which nothing else has, and a glass's lie in the tails of its bands. No energy has vibrations or temperature.", "known_errors": "Against 10 measured levels of dangling bonds at Si and SiC under SiO₂, HSE06 was 0.58 eV off on average (28% of the gap). That failed our check, as it did no better between like cases than predicting no change. On Si its +1/0 levels were on average 0.31 eV too low (28%), and its 0/−1 levels 0.13 eV too high (12%). On SiC those of a C adatom over a second-layer C, which may not be the measured centre, were 2.01 eV too high (62%). On the hollow site, which was tried afterwards, its +1/0 level was 0.43 eV too low (13%), and its 0/−1 level 0.92 eV too high (28%). Against 46 measured levels of main-group defects in bulk crystals, placed in the middle of such stacks' channels, HSE06 gave a value for 43, and was 0.13 eV off on average (7% of the gap). That missed our marks, but beat predicting no change between like cases. Against 24 measured levels of transition metals placed likewise, HSE06 was 0.18 eV off on average (13% of the gap). That passed our check. Against 9 measured levels in insulators, which are less surely assigned, HSE06 gave a value for 7, and was 0.54 eV off on average (8% of the insulator's calculated gap), mostly too low. That missed our marks, but beat predicting no change between like cases. Against 36 measured valence offsets at insulators, HSE06 was 0.73 eV off on average (36% of their size), mostly too low. That missed our marks, but beat predicting no change between like cases. HSE06's isotropic hyperfine couplings were a median of 22% from 9 measured ones. That missed our marks, but beat predicting no change between like cases. This stack's HSE06 barrier for holes from 4H-SiC into amorphous SiO₂, at its (0001) face, is 0.64 eV (23%) under the median of 4 laboratories' measurements, which span 1.1 eV. This stack's HSE06 barrier for electrons from the valence edge of 4H-SiC into amorphous SiO₂, at its (0001) face, is 0.72 eV (12%) under one laboratory's measurement. A 4×4 k-mesh moved r²SCAN's formation energies of seven defects by up to 0.03 eV (about 1%) in a stack on Si that is 12 Å wide, and a Si vacancy's by 0.18 eV (about 5%) in one of 11 Å. The search for forms had one round unless the method says two, and it can miss a lower one, above all in a glass. After one round, a harder search put some charge over 0.1 eV lower in r²SCAN in 18 of 70 random defects, by 0.55 eV on average (19% of those formation energies) and up to 1.3. After two, a third round did so in 8 of 50 others, by 0.47 eV on average (23% of those formation energies) and up to 1.0. A state with fewer than two unpaired electrons had our DFT code's light search for lower electronic states, and its standard one lowered none of 180 such states. In 139 defects, VASP's r²SCAN levels on the same structures differed by 0.02 eV on average (0.8% of the first layer's HSE06 gap).", "conventions": "Edges, levels and orbitals count from each functional's own valence edge of 4H-SiC, where that layer comes nearest to the defect. A formation energy has the Fermi level there, and exchanges atoms with fcc Al and Si. A solid element has its r²SCAN structure, a dense k-mesh, and no spin unless it's Cr, Mn, Fe, Co or Ni. A hybrid's energy for a metal is a doubtful zero, as the program often warned there of an unstable state, and its search lowered Co and Ni by 0.1 to 0.3 eV an atom. Atoms keep their numbers in the clean stack. The near atoms' places count from the defect's centre, with z across the layers. Each is at its periodic image nearest that, so a bond may cross the cell's edge. An IAO charge is an atom's charge in our DFT code's intrinsic atomic orbitals. A distortion includes any shift of whole layers against each other, which so small a cell can exaggerate.", "the_site_in_the_clean_stack_in_HSE06": {"atoms": [{"atom": "Si177", "bonds_angstrom": ["O 1.663", "C 1.889", "C 1.891", "C 1.898"], "bond_angles_degrees": [103.6, 105.6, 107.8, 109.5, 111.9, 118.3], "iao_charge": 1.27}]}, "band_edges_eV": {"HSE06": {"4H-SiC": {"valence": 0.0, "conduction": 3.13}, "amorphous SiO₂": {"valence": -2.18, "conduction": 5.29}}, "HISS": {"4H-SiC": {"valence": 0.0, "conduction": 3.67}, "amorphous SiO₂": {"valence": -2.55, "conduction": 5.99}}, "TASK": {"4H-SiC": {"valence": 0.0, "conduction": 2.96}, "amorphous SiO₂": {"valence": -2.02, "conduction": 6.48}}, "r²SCAN": {"4H-SiC": {"valence": 0.0, "conduction": 2.6}, "amorphous SiO₂": {"valence": -1.76, "conduction": 4.6}}, "G₀W₀ from HSE06, in the bulk crystal, on HSE06's scale, with no like correction to the defect's levels": {"known_error": "G₀W₀'s edges aren't shown to be better than the hybrids'. It has no vertex terms or vibrations, its gap of Si is 1.41 eV, or 26% over the 1.12 measured at room temperature, and a start from r²SCAN made seven crystals' gaps 6 to 15% narrower.", "4H-SiC": {"valence": -0.68, "conduction": 3.01}}}, "lowest held charges as the Fermi level rises through the gap of 4H-SiC": {"HSE06": ["0", "−1"], "HISS": ["0", "−1"], "TASK": ["0", "−1"], "r²SCAN": ["0", "−1"]}, "charge_transition_levels": [{"charges": "0/−1", "eV": {"HSE06": 0.28, "HISS": 0.43, "TASK": 0.05, "r²SCAN": 0.12}, "against 4H-SiC": {"in the gap": ["HSE06", "HISS", "TASK", "r²SCAN"]}, "in_HSE06": {"both_charges_can_be_the_lowest": true, "mass_weighted_distortion_angstrom_root_u": 1.0, "from the edges of 4H-SiC, eV": {"over_valence": 0.28, "under_conduction": 2.86}, "from the edges of amorphous SiO₂, eV": {"over_valence": 2.45, "under_conduction": 5.02}, "at the fixed atoms of charge 0": {"vertical_level_eV": 0.71, "relaxation_energy_eV": 0.43}, "eV in a cell of twice the area": 0.24}}], "charge_states": [{"charge": "0", "formation_energy_eV": {"HSE06": 1.77, "HISS": 1.9, "r²SCAN": 1.41}, "in_HSE06": {"net_spin_moment_mu_B": 1, "atoms": [{"atom": "Al283", "bonds_angstrom": {"O222": 1.738, "C161": 1.977, "C164": 1.988, "C163": 2.146}, "bond_angles_degrees": [99.9, 104.9, 107.0, 107.5, 109.5, 126.3], "iao_charge": 0.98}, {"atom": "C163", "bonds_angstrom": {"Si179": 1.861, "Si176": 1.877, "Si148": 1.885, "Al283": 2.146}, "bond_angles_degrees": [101.8, 107.0, 110.5, 111.2, 111.6, 114.3], "iao_charge": -0.96, "iao_charge_in_the_clean_stack": -1.07}], "new_bonds_angstrom": {"C161–Al283": 1.98, "C163–Al283": 2.15, "C164–Al283": 1.99, "O222–Al283": 1.74}, "largest_move_of_a_host_atom_angstrom": {"within 5 Å": 0.2, "beyond": 0.07}, "hirshfeld_spins": {"C163": 0.29, "C160": 0.1, "Al283": 0.06, "C153": 0.05}, "hyperfine_couplings_MHz": [{"atom": "C163", "isotope": "C-13", "isotropic": 28.2, "principal_values": [-7.9, -7.4, 99.9]}, {"atom": "Al283", "isotope": "Al-27", "isotropic": -34.0, "principal_values": [-45.6, -45.4, -11.1]}, {"atom": "C160", "isotope": "C-13", "isotropic": 8.0, "principal_values": [-5.9, -5.5, 35.3]}, {"atom": "C153", "isotope": "C-13", "isotropic": 7.0, "principal_values": [-0.2, 0.1, 21.0]}], "localised_orbitals": [{"eV": 0.46, "spin": "down", "filling": 0.0, "share_on_the_near_atoms": 0.56, "largest_shares": {"C163": 0.29, "C160": 0.1, "Al283": 0.06, "C153": 0.05}}], "included_correction_for_periodic_images_eV": 0.0, "near_atoms_angstrom": {"Al283": [0.0, 0.0, 0.0], "O222": [0.49, -0.05, 1.67], "C161": [-1.76, -0.54, -0.72], "C164": [0.44, 1.78, -0.76], "C163": [1.4, -1.4, -0.83], "Si194": [1.96, 0.45, 2.09], "Si180": [2.12, 2.22, -0.15], "Si173": [-2.07, -2.27, -0.18], "Si169": [-0.86, 2.97, -0.13], "Si179": [3.02, -0.74, -0.22], "Si174": [-3.06, 0.64, -0.07], "Si149": [0.41, 1.73, -2.63], "Si146": [-1.72, -0.5, -2.62], "Si148": [1.27, -1.26, -2.71], "O234": [2.18, 1.95, 1.48], "Si176": [1.02, -3.16, -0.28], "O257": [-1.81, -2.4, 1.45]}}, "change of HSE06's formation energy in a cell of twice the area, eV": 0.02}, {"charge": "−1", "formation_energy_eV": {"HSE06": 2.05, "HISS": 2.33, "r²SCAN": 1.52}, "in_HSE06": {"net_spin_moment_mu_B": 0, "atoms": [{"atom": "Al283", "bonds_angstrom": {"O222": 1.765, "C161": 1.995, "C163": 2.001, "C164": 2.015}, "bond_angles_degrees": [103.9, 105.5, 106.7, 107.5, 109.0, 123.8], "iao_charge": 0.96}], "new_bonds_angstrom": {"C161–Al283": 1.99, "C163–Al283": 2.0, "C164–Al283": 2.01, "O222–Al283": 1.77}, "largest_move_of_a_host_atom_angstrom": {"within 5 Å": 0.2, "beyond": 0.07}, "included_correction_for_periodic_images_eV": 0.11, "near_atoms_angstrom": {"Al283": [0.03, -0.05, -0.03], "O222": [0.45, -0.01, 1.69], "C164": [0.42, 1.79, -0.76], "C161": [-1.78, -0.53, -0.72], "C163": [1.34, -1.35, -0.81], "Si194": [1.94, 0.45, 2.07], "Si180": [2.11, 2.21, -0.16], "Si173": [-2.07, -2.26, -0.19], "Si179": [2.98, -0.76, -0.24], "Si169": [-0.86, 2.97, -0.14], "Si174": [-3.07, 0.64, -0.08], "Si149": [0.41, 1.72, -2.61], "Si146": [-1.72, -0.51, -2.6], "Si148": [1.27, -1.27, -2.66], "O234": [2.18, 1.96, 1.47], "Si176": [1.04, -3.13, -0.31], "O257": [-1.83, -2.4, 1.45]}}, "change of HSE06's formation energy in a cell of twice the area, eV": -0.01}], "to_add_to_HSE06's_formation_energies_eV": {"with Si from 4H-SiC that is in equilibrium with the element C": -0.55}, "charges_tried_and_not_held": {"HSE06": {"+1": "the charge or a change of bonds went elsewhere in the stack"}, "r²SCAN": {"+1": "a hole lay in the stack's own filled states, wholly or in part"}}, "agreement_of_the_functionals": {"formation_energies_of_one_sign": "2 of 2"}, "run_times": ["r²SCAN relaxation in our DFT code (282 atoms): 48 s on 16 vCPUs (AMD EPYC).", "search of the defect's forms with the learned potential PET-MAD, 2 runs (282 atoms): 263 to 381 s each on 16 vCPUs (Intel Xeon).", "r²SCAN single point with a search for lower states in our DFT code (282 atoms): 100 s on 16 vCPUs (AMD EPYC).", "r²SCAN rough single points on the proposed forms in our DFT code, 2 runs (282 atoms): 84 to 130 s each on 16 vCPUs (AMD EPYC, Intel Xeon).", "r²SCAN relaxation in our DFT code, 9 runs (282 atoms): 11 to 16 s each on one H100.", "relaxations with a learned potential, and not DFT, 4 runs (282 atoms): 6 to 14 s each on one shared H100.", "r²SCAN single point with a search for lower states in our DFT code, 2 runs (282 atoms): 11 to 14 s each on one H100.", "HSE06 relaxation in our DFT code (282 atoms): 221 s on 16 vCPUs (AMD EPYC).", "HSE06 single point with a search for lower states in our DFT code (282 atoms): 29 s on one H200.", "HSE06 relaxation in our DFT code, 5 runs (282 to 564 atoms): 14 to 61 s each on one H100.", "HSE06 single point with a search for lower states in our DFT code, 3 runs (282 atoms): 33 to 36 s each on one H100.", "HISS single point with a search for lower states in our DFT code, 2 runs (282 atoms): 45 to 58 s each on one H100.", "HISS single point with a search for lower states in our DFT code (282 atoms): 53 s on one H200.", "TASK single point with a search for lower states in our DFT code, 2 runs (282 atoms): 14 to 16 s each on one H100.", "TASK single point with a search for lower states in our DFT code (282 atoms): 84 s on 16 vCPUs (AMD EPYC).", "HSE06 relaxation in our DFT code (564 atoms): 32 s on one H200."]}